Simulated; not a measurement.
{"formula": "Ba1.5Sr0.5Nb5O9", "space_group": "P4/mmm", "property": "random alloy", "of": {"alloy": "(Ba1-xSrx)2Nb5O9", "x": 0.25}, "method": {"name": "r²SCAN on a special quasirandom cell of 128 atoms, at 0 K and without the entropy of mixing", "program": "The DFT code, and icet 4.0 for the arrangement", "known_error": "We have no test on such alloys, and in our tests on eight alloys of two metals, the mixing energy missed the measured or fitted one by 17 meV per atom on average, and by 48 in Cu–Au."}, "notes": ["In our tests two codes' mixing energies differed by up to 1.3 meV per atom, which here would be 0.06 eV in the interaction parameter.", "Neither end member was found to have moments, and the cell was calculated without spin.", "The cell holds only 4 Sr atoms, so it is a rough stand-in for a random alloy.", "The distances are means over each shared site's 12 nearest atoms.", "The formation energy is relative to bcc Ba, fcc Sr (ferromagnetic in r²SCAN, unlike the real metal; the moments lower that metal by about 8 meV per Sr atom), bcc Nb and O₂ molecules."], "structure": {"cell": {"a": 4.172, "c": 12.198}, "sites": [[{"Ba": 0.75, "Sr": 0.25}, "2g", 0, 0, 0.1686], ["Nb", "1c", 0.5, 0.5, 0], ["Nb", "2e", 0, 0.5, 0.5], ["Nb", "2h", 0.5, 0.5, 0.3366], ["O", "1b", 0, 0, 0.5], ["O", "2f", 0, 0.5, 0], ["O", "2h", 0.5, 0.5, 0.1608], ["O", "4i", 0, 0.5, 0.3261]], "relaxed_in": "r²SCAN", "starting_structure": "one between the relaxed Ba2Nb5O9 and Sr2Nb5O9, both begun in the structure of Ba2Nb5O9, which is a measured one from the Crystallography Open Database"}, "values": {"mixing_energy_meV_per_atom": 0.6, "interaction_parameter_eV_per_shared_site": 0.026, "formation_energy_eV_per_atom": -2.81, "density_g_per_cm3": 6.71, "volume_Å3_per_atom": 13.27, "volume_above_vegards_law_percent": 0.0, "mean_nearest_neighbour_distances_Å": {"Ba–O": 2.91, "Sr–O": 2.88}}, "ground_state": {"method": "r²SCAN", "program": "dft", "energy_above_hull_meV_per_atom": 6}, "notes_on_the_results": {"notes": ["Among measured and predicted phases the hull is of Ba2Nb5O9 (P4/mmm), SrNb2O4 (Pbcm) and BaNb4O6 (P4/mmm), and lies 5 meV per atom below the end members in this structure, from which the mixing energy is taken.", "The mixing energy takes the end members on the cell's own k-points, and would be 0.6 meV per atom with them on their usual meshes. In our tests on small cells of metals, the k-points left errors of up to 4 meV per atom in the mixing energy.", "The structure is the supercell's average, in Ba2Nb5O9's symmetry, and the atoms lie up to 0.05 Å from its sites. A learned potential took the relaxation's first steps, and DFT finished it."]}, "run_times": {"this_property": ["r²SCAN single point, 12 runs: from 7 s (16 atoms, 100 k-points, spin-polarised, light settings) to 93 s (32 atoms, 75 k-points, spin-polarised, light settings) on 4 vCPUs, summing to 3.9 min.", "r²SCAN relaxation (16 atoms, 243 k-points, 5 steps): 34 s on 4 vCPUs (Intel Xeon Platinum 8488C).", "r²SCAN single point with band energies (16 atoms, 196 k-points, bands at 121 k-points): 21 s on 4 vCPUs (Intel Xeon 6975P-C).", "The learned potential PET-MAD, first guess at the structure, which DFT may not use (16 atoms): 15 s on 4 vCPUs (AMD EPYC).", "r²SCAN single point, 12 runs (16 atoms): from 5 s (100 k-points, light settings) to 1.9 min (480 k-points) on 4 vCPUs, summing to 6.0 min.", "r²SCAN single point, 2 runs: 10 s (32 atoms, 75 k-points, spin-polarised, light settings) and 15 min (128 atoms, 60 k-points) on 16 vCPUs.", "r²SCAN relaxation, 2 runs (5 steps): 10 s (16 atoms, 243 k-points) and 8.5 min (128 atoms, 36 k-points) on 16 vCPUs (Intel Xeon).", "r²SCAN single point with band energies (16 atoms, 256 k-points, bands at 121 k-points): 9 s on 16 vCPUs (AMD EPYC).", "The learned potential PET-MAD, relaxations of the shaken end members, with the choice of their supercell (128 atoms): 54 s on 4 vCPUs (Intel Xeon).", "icet and the learned potential PET-MAD, search for a special quasirandom structure, and its relaxation to start DFT from (128 atoms): 61 s on 4 vCPUs (AMD EPYC).", "Together these used 7.2 vCPU-hours.", "Its runs, timed or not, include those on its pure end members."]}}